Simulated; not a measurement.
{"property": "capture of carriers at a defect's level", "host": "monoclinic HfO₂", "formula": "HfO2", "space_group": "P2_1/c", "defect": "Al on a site of Hf next to Ba on a site of Hf", "symbol": "Al_Hf–Ba_Hf", "level": "(0/-1)", "series": ["Capture at the levels of Al_Hf–Ba_Hf in monoclinic HfO₂", "Capture at the (0/-1) level of Al_Hf in monoclinic HfO₂, alone and with a neighbouring defect", "Capture at the (0/-1) level of Ba_Hf in monoclinic HfO₂, alone and with a neighbouring defect"], "method": "Every value is calculated by DFT, and not measured, in our plane-wave PAW DFT code. Each is under its method's name: the screened hybrid HSE06; DD-r²SCAN, which is r²SCAN with a share of 1/ε∞ = 0.22 of unscreened exact exchange; the middle-range hybrid HISS; or plain r²SCAN, whose gap is too narrow. The cell has 144 sites, on r²SCAN's lattice, with one mean-value k-point and smooth cutoffs centred on 510 eV (HSE06 and HISS) and 540 eV (DD-r²SCAN and r²SCAN). Each charge's start came from a search of many sites, shapes and spins in r²SCAN and HSE06, on an earlier build. HSE06 relaxed those starts. To find two states that a downhill path joins, one charge's structure is then given the other charge and relaxed. Each method relaxed both states at those spins, and followed each along the line through the minima, with closed shells kept unpolarised. Lower electronic states were searched for at both minima's structures, and not at the other points. The points take a looser SCF tolerance than the default, which moved a test's energy by under 0.2 meV. Where the carrier leaves its orbital on the defect, the difference of the two curves is extended as a straight line. Levels have Kumagai and Oba's correction (Phys. Rev. B 89, 195205), and count from that method's own band edges. The ions beyond the cell are added, as a second vibration that a point charge displaces, to the relaxation energies, Huang–Rhys factors, light, barriers and cross-sections. Cross-sections follow Alkauskas, Yan and Van de Walle (Phys. Rev. B 90, 075202), on each method's anharmonic curves. All take HSE06's electron–phonon coupling with the bands within 26 meV of the edge, uncorrected for the cell's charge, and a point charge's Sommerfeld factor at HSE06's harmonic mean mass. That analysis is by our own code. There is no spin–orbit coupling, dispersion term, vibrational entropy or narrowing of the gap by vibrations.", "lab_check": {"result": "This kind missed most of the marks that were set before it was compared with measurements. Only its levels passed. The figures are HSE06's, mostly for Si, Ge and GaN, and no gate oxide or silicon nitride was checked.", "levels": "Passed in HSE06 and DD-r²SCAN, and missed in the other two. 55 of 57 were found, and missed by 0.13 eV on average (10% of the gap), and by up to 0.67. DD-r²SCAN's missed by 0.13, HISS's by 0.18 and r²SCAN's by 0.28. Differences within a host missed by 0.14 eV, which is 90% of their mean size, though those over 0.2 eV had the right sign in 93% of pairs. The only three in oxides (Ga₂O₃ and ZnO) were all about 0.4 eV too shallow (34 to 71% of their depth). HSE06's gaps of GaN and AlN are 8% too narrow, and the other hybrids' 5 to 16% too wide. Oxides' gaps may be further off.", "relaxation_energies": "Missed. 20 were too large by 0.17 eV on average (53% of the measured mean), as an offset and not a factor, and the other hybrids' were larger still. In GaN about 0.07 eV of that comes from how the measured ones are defined. Changes within a host were good to 28%, and those over 0.1 eV had the right sign in 96% of pairs. Ten phonon energies were 37% too low, largely as they leave out the ions beyond the cell.", "light": "Missed. All 16 energies were too low, by 0.45 eV on average (17%; DD-r²SCAN's missed by 12% and HISS's by 11%) and by up to 1.3 in ZnO, though changes over 0.2 eV within a host all had the right sign. Ten widths in GaN were within 11% on average, but their order was unreliable.", "cross_sections": "Missed badly. 30 of 44 got a value. The 16 that release under three times their relaxation energy were off by a median factor of 10, and by up to 10⁵. The other 14 were off by a median factor of about 6,000, and by up to 10¹⁰ or more, nearly all too low, as were all 7 at attractive centres.", "barriers": "Missed. The cross-sections' own had a value for only 11, which missed by 0.02 eV on average, or as much as their size. Of the 16 classical barriers on the curves, 8 were under 0.1 eV, and the rest were 0.12 to 2.3 eV. So a high barrier or a small cross-section here doesn't show that the real capture is slow."}, "known_error": "A random sample, of 69 levels of 25 defects, was repeated in HSE06 in a cell about twice as large, at one k-point. In gaps over 2 eV the levels moved by 0.3% of the gap on average, the relaxation energies by 1.5% of their mean and the barriers by 5% of theirs. In narrower gaps those were 1.3%, 7% and 27%, the last mostly in a few cases. Cross-sections typically moved under twofold, but at worst by over 10⁵ (in Ge). By the later, fuller set of those repeats, about one in nine distances between the minima, and one in seven Huang–Rhys factors, moved by 10% or more. Searching 26 crossings in all coordinates changed their barriers by about 20% of their mean, and lowered 5 by over 0.1 eV. In a small cell, VASP's HSE06 repeated 172 sums of the two relaxation energies to 0.3% of their mean in the wider gaps, and to 0.5% in the narrower. In one more it ended in another electronic state, and was 55% higher. A barrier that rests on an extended curve is rough. Searching 61 defects again, with three times the random moves, found a lower state at 7 of their 183 stable charges (4%).", "definitions": "Q is the mass-weighted distance along the straight line from the higher charge's minimum (x = 0) to the lower's (x = 1). A charge's relaxation energy is its energy at the other's structure above its own minimum. Its phonon energy is from the cell's curvature along Q about that minimum, and its Huang–Rhys factor counts the phonons in its relaxation. A barrier on the curves is the least classical energy at which the two states meet, with the carrier at its band's edge. Tunnelling or a crossing off the line can make a real activation energy far lower, and a repulsive centre's field adds to it. Marcus's is (released − λ)²/4λ, for the mean relaxation energy λ, where the two are within twofold. A capture is inverted if it releases more than the final charge's relaxation energy. Light's energies are vertical ones, between the level and that band's edge. They're given where they lie in the gap and both charges keep the carrier on the defect, and don't show that it glows. A width is at half height, for a Gaussian. It takes one vibration along the line for all those in the cell, and so is narrower than they would give wherever soft and stiff ones both take part. A cross-section is for direct capture by many phonons alone, into one final structure, and is the coefficient over √(3kT/m), with the density-of-states mass. It leaves out capture through excited or hydrogen-like states, other vibrations, Auger capture and light, so a real one can be far larger. The carrier is taken to be in its band, though many oxides trap holes by themselves. A host's atom between the sites, with an empty site beside it, has sometimes just swung aside by about 1 Å, with its bonds whole. A small v is a vacancy.", "notes_with_values_in_HSE06_unless_they_name_another_method": ["In this host HSE06 traps a hole with no defect, about 0.11 eV from its band's edge. So a defect binds one only by as much as its level is deeper than that."], "band_gap_eV": {"HSE06": 5.72, "DD-r²SCAN": 6.58, "HISS": 6.58, "r²SCAN": 4.59}, "level_above_valence_band_eV": {"HSE06": 0.86, "DD-r²SCAN": 1.33, "HISS": 1.34, "r²SCAN": 0.27}, "distance_between_the_minima_u½Å": {"HSE06": 2.97, "DD-r²SCAN": 2.94, "HISS": 2.95, "r²SCAN": 2.69}, "longest_move_of_an_atom_Å": {"HSE06": 0.28, "DD-r²SCAN": 0.27, "HISS": 0.27, "r²SCAN": 0.23}, "part_of_each_relaxation_energy_from_ions_beyond_the_cell_eV": 0.28, "states": [{"charge": 0, "net_spin_μB": 1, "structure_in_HSE06": "One O lies between the sites, with 1 O at 1.44 Å, 1 Al at 1.91 Å, 2 Hf at 2.25 to 2.81 Å and 1 Ba at 2.71 Å. One Al lies 0.49 Å from a 7-fold site of Hf, with 5 O at 1.79 to 1.96 Å. One Ba lies 0.62 Å from a 7-fold site of Hf, with 9 O at 2.37 to 3.28 Å.", "relaxation_is_a_rough_one_from_an_extended_curve_in": "HSE06, DD-r²SCAN and r²SCAN", "relaxation_energy_eV": {"HSE06": 1.06, "DD-r²SCAN": 1.22, "HISS": 1.32, "r²SCAN": 0.7}, "phonon_energy_meV": {"HSE06": 29, "DD-r²SCAN": 31, "HISS": 32, "r²SCAN": 24}, "Huang_Rhys_factor": {"HSE06": 30.0, "DD-r²SCAN": 34.0, "HISS": 36.0, "r²SCAN": 21.0}}, {"charge": -1, "net_spin_μB": 0, "structure_in_HSE06": "One O lies between the sites, with 1 O at 1.44 Å, 1 Al at 1.91 Å, 2 Hf at 2.25 to 2.80 Å and 1 Ba at 2.69 Å. One Al lies 0.50 Å from a 7-fold site of Hf, with 5 O at 1.79 to 1.96 Å. One Ba lies 0.66 Å from a 7-fold site of Hf, with 8 O at 2.35 to 2.98 Å. A 3-fold site of O is empty, 1.24 Å from the O, 2.43 Å from the Al and 1.46 Å from the Ba.", "relaxation_energy_eV": {"HSE06": 1.41, "DD-r²SCAN": 1.42, "HISS": 1.46, "r²SCAN": 1.13}, "phonon_energy_meV": {"HSE06": 33, "DD-r²SCAN": 34, "HISS": 35, "r²SCAN": 31}, "Huang_Rhys_factor": {"HSE06": 38.0, "DD-r²SCAN": 37.0, "HISS": 37.0, "r²SCAN": 31.0}}], "electron_capture": {"reaction": "Al_Hf–Ba_Hf(0) + e⁻ → Al_Hf–Ba_Hf(-1)", "centre": "neutral", "energy_released_eV": {"HSE06": 4.86, "DD-r²SCAN": 5.25, "HISS": 5.23, "r²SCAN": 4.32}, "Marcus's_barrier_eV": {"HSE06": "over 2.5", "DD-r²SCAN": "over 2.5", "HISS": "over 2.5", "r²SCAN": "over 2.5"}, "emitted_light_eV": {"HSE06": 3.45, "DD-r²SCAN": 3.83, "HISS": 3.77, "r²SCAN": 3.19}, "its_width_at_0_K_eV": {"HSE06": 0.6, "DD-r²SCAN": 0.59, "HISS": 0.59, "r²SCAN": 0.57}, "absorbed_light_that_frees_the_carrier_eV": {"HISS": 6.55}, "doubts_on_the_cross_section": "In HSE06 the capture releases over three times its relaxation energy, where one vibration gives far too little, and other routes usually take over. The coupling along the line is very weak, as it is where symmetry forbids it, so other vibrations, or a band just past the edge, may carry the capture.", "direct_multiphonon_cross_section_at_300_K_cm²": {"HSE06": "under 1e-24", "DD-r²SCAN": "under 1e-24", "HISS": "under 1e-24", "r²SCAN": "under 1e-24"}, "in_HSE06": {"coupling_eV_per_u½Å": 0.0021, "coupling_taken_at": "Al_Hf–Ba_Hf(0)", "Sommerfeld_factor_at_300_K": 1.0}}, "hole_capture": {"reaction": "Al_Hf–Ba_Hf(-1) + h⁺ → Al_Hf–Ba_Hf(0)", "centre": "attractive", "energy_released_eV": {"HSE06": 0.86, "DD-r²SCAN": 1.33, "HISS": 1.34, "r²SCAN": 0.27}, "barrier_rests_on_an_extended_curve_in": "HSE06, DD-r²SCAN and r²SCAN", "barrier_on_the_curves_eV": {"HSE06": 0.01, "DD-r²SCAN": 0.0, "HISS": 0.0, "r²SCAN": 0.08}, "Marcus's_barrier_eV": {"HSE06": 0.03, "DD-r²SCAN": 0.0, "HISS": 0.0, "r²SCAN": 0.12}, "absorbed_light_that_frees_the_carrier_eV": {"HSE06": 2.27, "DD-r²SCAN": 2.75, "HISS": 2.81, "r²SCAN": 1.4}, "doubts_on_the_cross_section": "A value over 1.4e-14 cm² passes what s-wave scattering allows at 300 K, so it only shows that the capture is very fast.", "direct_multiphonon_cross_section_at_300_K_cm²": {"HSE06": 7.5e-13, "DD-r²SCAN": 9.7e-13, "HISS": 1e-12, "r²SCAN": 6.9e-14}, "its_range_among_the_hybrids_in_decades": 0.1, "in_HSE06": {"coupling_eV_per_u½Å": 0.046, "coupling_taken_at": "Al_Hf–Ba_Hf(0)", "Sommerfeld_factor_at_300_K": 15.0, "coefficient_at_300_K_cm³_per_s": 4.9e-06, "cross_section_cm²": {"150 K": 1.6e-12, "450 K": 4.6e-13}, "its_activation_energy_near_300_K_eV": -0.03}}, "agreement_between_methods": {"the_level_lies": {"in the gap's lower half": "HSE06, DD-r²SCAN, HISS and r²SCAN"}, "the_lower_barrier_on_the_curves_is": {"the hole's": "HSE06, DD-r²SCAN, HISS and r²SCAN"}, "the_electron's_capture_is": {"inverted": "HSE06, DD-r²SCAN, HISS and r²SCAN"}, "the_hole's_capture_is": {"not inverted": "HSE06 and r²SCAN", "inverted": "DD-r²SCAN and HISS"}, "range_of_λ_among_the_hybrids_as_percent_of_its_mean": 12}, "atoms_in_HSE06": {"orbital_that_takes_the_carrier": "By Löwdin's projections at x = 0.5 and one k-point, which can make like atoms differ, it has 55% on O8 (mostly p) and 17% on O14 (mostly p), and 6% on the half of the atoms that is furthest from the defect.", "bonds_and_near_distances_that_change_most_Å_from_0_to_-1": ["O8–O14 2.31 → 2.65", "Hf2–O8 2.256 → 2.050", "O8–Hf3 2.074 → 1.946", "O13–Ba1 3.283 → 3.402", "O15–Hf3 2.155 → 2.253", "O14–Hf4 2.183 → 2.102", "O12–Ba1 2.667 → 2.747"], "columns": "atom | place at x = 0, in Å from the defect's middle | move to x = 1, in Å | moments at x = 0 and 1, in μB | Bader charges likewise", "nearest_atoms": ["O1 | -0.86 -0.04 -0.52 | -0.02 -0.01 -0.01 | 0.00 0.00 | -0.82 -0.83", "Al1 | -0.85 -1.55 0.64 | -0.01 0.00 0.00 | 0.00 0.00 | 2.58 2.58", "Ba1 | 1.46 1.19 0.17 | -0.01 -0.07 -0.03 | 0.05 0.00 | 1.60 1.57", "O2 | -2.09 0.04 -1.27 | -0.02 0.00 0.00 | 0.00 0.00 | -0.76 -0.76", "O3 | 0.83 -2.17 0.65 | -0.01 0.01 0.00 | 0.00 0.00 | -1.50 -1.50", "O5 | -0.17 -0.45 2.07 | -0.01 0.00 0.01 | 0.00 0.00 | -1.47 -1.48", "O6 | -1.59 -2.51 -0.91 | -0.01 0.00 0.00 | 0.00 0.00 | -1.48 -1.49", "O7 | 2.79 -0.18 1.58 | 0.01 -0.01 0.01 | 0.01 0.00 | -1.39 -1.39", "O8 | 0.91 3.50 0.49 | -0.09 -0.18 0.20 | 0.65 0.00 | -0.93 -1.34", "O9 | 1.15 2.11 -2.17 | 0.00 0.01 -0.02 | 0.00 0.00 | -1.34 -1.34", "O10 | -2.63 0.06 1.48 | 0.00 -0.01 -0.01 | 0.00 0.00 | -1.40 -1.41", "O11 | 3.15 -0.20 -1.23 | 0.04 -0.02 -0.02 | 0.01 0.00 | -1.39 -1.39", "O12 | 3.10 2.59 1.74 | 0.05 -0.02 0.00 | 0.00 0.00 | -1.39 -1.39", "O13 | 0.41 2.09 3.14 | -0.02 -0.01 0.08 | 0.01 0.00 | -1.38 -1.38", "Hf2 | 1.56 3.72 2.64 | -0.04 -0.05 -0.05 | 0.00 0.00 | 2.76 2.76", "Hf3 | -1.06 4.13 0.42 | 0.13 -0.01 0.02 | -0.01 0.00 | 2.74 2.73", "O14 | 0.24 5.58 -0.24 | -0.05 0.12 -0.03 | 0.21 0.00 | -1.24 -1.36", "O15 | -2.08 5.12 -1.20 | 0.00 0.00 -0.02 | 0.00 0.00 | -1.41 -1.42", "Hf4 | -0.48 6.22 -2.20 | 0.00 0.01 0.01 | 0.01 0.00 | 2.76 2.76"]}, "curves_in_HSE06": {"columns": "x | Q in u½Å | the cell's energy in eV above its own minimum, of Al_Hf–Ba_Hf(0) | of Al_Hf–Ba_Hf(-1). Brackets mark a point that the curve leaves out, as one charge's electrons are changing their state there or before it, and a dash one that wasn't obtained.", "points": ["-1.62 | -4.81 | 2.611 | (7.548)", "-1.20 | -3.57 | 1.409 | 5.420", "-0.80 | -2.37 | 0.607 | 3.624", "-0.40 | -1.19 | 0.149 | 2.201", "0.00 | 0.00 | 0.000 | 1.125", "0.25 | 0.74 | 0.056 | 0.633", "0.50 | 1.48 | 0.214 | 0.281", "0.75 | 2.23 | 0.449 | 0.070", "1.00 | 2.97 | (0.666) | 0.000", "1.35 | 4.02 | (0.853) | 0.140", "1.73 | 5.14 | – | 0.599", "2.12 | 6.30 | – | 1.398", "2.53 | 7.52 | – | 2.597"]}, "host_crystal": {"primitive_cell_Å": ["5.1136 0.0000 -0.0068", "0.0000 5.1816 0.0000", "-0.8647 0.0000 5.2237"], "supercell_matrix": [[-1, 2, -1], [1, 2, 1], [2, -1, -1]], "nearest_image_Å": 12.4, "means_over_directions_in_r²SCAN": {"optical_permittivity": 4.55, "static_permittivity": 17.6, "mean_longitudinal_optical_phonon_meV": 83}, "masses_of_one_band_and_valley_in_HSE06": {"electron": {"density_of_states": 1.6, "harmonic_mean": 1.3}, "hole": {"density_of_states": 3.1, "harmonic_mean": 2.7}}}, "run_times": ["HSE06 relaxation and search for lower electronic states in our DFT code, 3 runs (144 atoms): 32 to 36 s each on one H100.", "HSE06 in our DFT code: both charges' relaxations, the points of both curves, and the searches for lower electronic states (144 atoms): 217 s on one H100.", "HSE06 relaxation of the perfect supercell, and band edges in the primitive cell, in our DFT code (144 atoms): 19 s on one H200.", "HSE06 electron–phonon couplings with the band edges in our DFT code (144 atoms): 117 s on one H100.", "DD-r²SCAN in our DFT code: both charges' relaxations, the points of both curves, and the searches for lower electronic states (144 atoms): 297 s on one H100.", "DD-r²SCAN relaxation of the perfect supercell, and band edges in the primitive cell, in our DFT code (144 atoms): 17 s on one H200.", "HISS in our DFT code: both charges' relaxations, the points of both curves, and the searches for lower electronic states (144 atoms): 305 s on one H100.", "HISS relaxation of the perfect supercell, and band edges in the primitive cell, in our DFT code (144 atoms): 49 s on one H200.", "r²SCAN in our DFT code: both charges' relaxations, the points of both curves, and the searches for lower electronic states (144 atoms): 1,065 s on 32 vCPUs (Intel Xeon 6975P-C).", "r²SCAN relaxation of the perfect supercell, and band edges in the primitive cell, in our DFT code (144 atoms): 20 s on 32 vCPUs (AMD EPYC)."]}